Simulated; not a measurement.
{"formula": "Mg2Rh5ZnB2", "space_group": "P4/mbm", "property": "vacancy", "of": {"defect": "Mg vacancy", "charge": 0}, "method": {"name": "r²SCAN supercell, relaxed in a fixed cell", "program": "dft", "known_error": "In 25 pure metals the vacancy's energy was 0.3 eV from the measured one on average and up to 1.1 eV off; no alloy or metallic compound was checked, and of magnetic compounds only two oxides, whose O vacancies were 0.3 and 0.9 eV too high."}, "notes": ["It is in a supercell of 80 atoms that repeats every 11.0 Å.", "In the compound the chemical potential of Mg is at most its element's, and wherever it is lower, the vacancy costs less by as much."], "structure": {"cell": {"a": 9.329, "c": 2.907}, "sites": [["Mg", "4g", 0.1761, 0.6761, 0], ["Rh", "2c", 0, 0.5, 0.5], ["Rh", "8j", 0.071, 0.2162, 0.5], ["Zn", "2a", 0, 0, 0], ["B", "4g", 0.3727, 0.8727, 0]], "relaxed_in": "r²SCAN", "starting_structure": "a calculated one from the Materials Cloud three-dimensional crystals database, as copied in the data set Massive Atomic Diversity"}, "values": {"formation_energy_with_its_atom_put_in_its_element_eV": 3.14, "the_same_with_no_atom_moved_eV": 3.29, "element_as": "hcp Mg (space group P6_3/mmc)", "change_of_net_moment_muB": 0.0}, "ground_state": {"method": "r²SCAN", "program": "dft", "energy_above_hull_meV_per_atom": 0, "magnetic_order": "none"}, "notes_on_the_results": {"notes": ["Relaxing moves the nearest atoms: 3 B by 0.03 Å inwards on average; 10 Rh by 0.01 Å outwards on average; 2 Mg by 0.16 Å inwards.", "A learned potential (PET-OMat) gave DFT its first guess, and found no other low minimum by pushing the atoms around this vacancy."]}, "run_times": {"this_property": ["The learned potential PET-OMat, relaxations of a supercell with a vacancy (79 atoms, 1 defect position): 30 s on 16 vCPUs (Intel Xeon).", "r²SCAN relaxation in a fixed cell, 2 runs (3×3×3 k-mesh, 4 steps): 51 s (80 atoms) and 76 s (79 atoms) on 16 vCPUs (Intel Xeon).", "r²SCAN single point, 5 runs: from 31 s (20 atoms, 768 k-points) to 1.9 min (79 atoms, 192 k-points) on 16 vCPUs, summing to 5.5 min.", "r²SCAN single point (20 atoms, 108 k-points): 21 s on 4 vCPUs (Intel Xeon).", "Together these used 2.2 vCPU-hours.", "Its runs, timed or not, include those on the perfect crystal, but not any shared ones behind its element's energy."]}}